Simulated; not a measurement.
{"formula": "MgB4", "space_group": "Pnma", "property": "relaxed structure and ground state", "method": {"name": "r²SCAN0", "program": "dft", "in_general": "The crystal is relaxed with density functional theory in a plane-wave PAW code, using r²SCAN0, a hybrid of r²SCAN with a quarter of exact exchange, with spin. DFT starts from a learned potential's guess (PET-MAD or PET-OMat) where that lies near the starting structure, and from the starting structure too where the guess goes far. A few collinear magnetic orders are tried wherever a moment survives, and the relaxation keeps the starting symmetry unless such an order lowers it. All this is at 0 K, for perfectly ordered crystals, without zero-point energy, spin–orbit coupling, a Hubbard U or long-range dispersion forces. Here r²SCAN relaxes each crystal first and searches its magnetic orders. r²SCAN0 then relaxes it again on a coarser k-mesh, and its energy is corrected to the usual mesh by the change that r²SCAN shows between the two. In HSE06, where we tested it, that leaves an error of about 2 meV per atom in an insulator, and up to 20 in a metal. Where both functionals give a crystal no moments and a gap of over 0.15 eV, and r²SCAN shows that the coarser mesh displaces its structure, that is corrected in the same way.", "caveats": ["Here k is in the reciprocal axes of the conventional cell. r²SCAN0 is meant for wide gaps. In our tests, those that it put under 5 eV were 0.8 eV too wide on average."]}, "values": {"volume_Å3_per_atom": 8.79, "density_g_per_cm3": 2.55, "formation_energy_eV_per_atom": -0.176, "band_gap_eV": 1.34, "least_direct_gap_eV": 1.83, "magnetic_order": "none"}, "structure": {"cell": {"a": 5.445, "b": 4.362, "c": 7.407}, "sites": [["Mg", "4c", 0.047, 0.25, 0.1386], ["B", "4c", 0.054, 0.25, 0.6471], ["B", "4c", 0.2227, 0.25, 0.8467], ["B", "8d", 0.1327, 0.0579, 0.4371]], "relaxed_in": "r²SCAN0", "starting_structure": "a measured one from the Crystallography Open Database", "before_relaxation": {"space_group": "Pnma", "cell": {"a": 5.464, "b": 4.428, "c": 7.472}, "sites": [["Mg", "4c", 0.051, 0.25, 0.136], ["B", "4c", 0.059, 0.25, 0.646], ["B", "4c", 0.225, 0.25, 0.843], ["B", "8d", 0.13, 0.058, 0.434]]}}, "measured": ["Measured at an unlisted temperature: a = 5.464 Å, b = 4.428 Å and c = 7.472 Å (Comptes Rendus Hebdomadaires des Seances de l'Academie des Sciences, Serie C, Sciences Chimiques 275, 41, 1972; COD 1511477). The relaxed volume is 2.7% smaller. In the measured cell, the relaxed fractional coordinates put every atom within 0.03 Å of its measured place."], "notes_on_the_results": {"notes": ["Relaxed MgB₄: space group Pnma, 20 atoms in the primitive cell, 8.79 Å³ per atom, 2.55 g/cm³", "Neighbours: Mg has 13 B at 2.36 to 2.95 Å and 2 Mg at 3.04 Å [2 more B at 3.08 Å]. B1 has 6 B (1 at 1.74, 3 at 1.80 and 2 at 1.82 Å) and 2 Mg at 2.75 Å. B2 has 4 B (2 at 1.69, 1 at 1.74 and 1 at 1.80 Å) and 3 Mg (1 at 2.36 and 2 at 2.63 Å). B3 has 5 B at 1.68 to 1.82 Å and 3 Mg (1 at 2.41, 1 at 2.47 and 1 at 2.66 Å).", "Formation energy: −0.176 eV per atom, from hcp Mg (space group P6_3/mmc) and α-rhombohedral B (space group R-3m).", "Magnetism: no moments.", "r²SCAN had relaxed the crystal to 8.88 Å³ per atom.", "Band gap (r²SCAN0): 1.34 eV, indirect, from Γ to a point near k = (0.34, 0, 0.47). The least direct gap is 1.83 eV, at a point near k = (0, 0, 0.16). On this structure r²SCAN's gap is 0.47 eV, and its least direct gap is 0.93 eV. Here k is in the reciprocal axes of the conventional cell. r²SCAN0 is meant for wide gaps. In our tests, those that it put under 5 eV were 0.8 eV too wide on average."]}, "run_times": {"this_calculation": ["r²SCAN single point, 4 runs (20 atoms): from 4 s (54 k-points) to 14 s (224 k-points) on 4 vCPUs (AMD EPYC), summing to 41 s.", "r²SCAN relaxation (20 atoms, 96 k-points, 8 steps): 5 s on 16 vCPUs (AMD EPYC).", "r²SCAN0 relaxation (20 atoms, 54 k-points, 7 steps): 2.3 min on 16 vCPUs (Intel Xeon).", "r²SCAN single point with band energies (20 atoms, 120 k-points, bands at 151 k-points): 5 s on 16 vCPUs (AMD EPYC).", "r²SCAN single point with band energies (20 atoms, 120 k-points, bands at 21 k-points): 6 s on 4 vCPUs (AMD EPYC).", "r²SCAN0 single point (20 atoms, 108 k-points): 13 s on 16 vCPUs (AMD EPYC).", "r²SCAN0 single point with band energies (20 atoms, 108 k-points, bands at 3 k-points): 32 s on 16 vCPUs (AMD EPYC).", "Together these used 54 vCPU-minutes."]}}